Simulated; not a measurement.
{"formula": "Ba2YCu4O8", "space_group": "Cmmm", "property": "Bader charges", "method": {"name": "r²SCAN, with Bader's analysis of the density", "program": "our DFT code", "known_error": "In our tests on over 100 crystals, our DFT code's and VASP's mean charges of an element differed by 0.01 e in the median, and by about 0.3 e at most, in perchlorates, where our DFT code's match a calculation with all the electrons."}, "notes": ["Sites are numbered by element in the order of the structure's list, and are given only where an element's atoms differ by 0.05 e or more.", "A Bader charge is not an oxidation state: in a salt it's usually smaller, and in an alloy it also counts how the atoms share the space.", "Our own script averages the atoms' charges, and gives any maximum of the density on a bond between two like atoms of a non-metal or metalloid to those atoms.", "Electrons between the atoms, as in an electride, count as an atom's unless the density has a maximum there.", "The remaining notes are on the crystal's structure and ground state.", "Without a U, r²SCAN can turn an insulating oxide or halide with moments into a metal.", "r²SCAN can give a metal moments that are too large, or that the real one lacks, and can choose the wrong order."], "caution": "The crystal's structure or ground state is in some doubt; see the notes after the results.", "structure": {"cell": {"a": 3.854, "b": 27.102, "c": 3.857}, "sites": [["Ba", "4i", 0, 0.1352, 0], ["Y", "2a", 0, 0, 0], ["Cu", "4j", 0, 0.2872, 0.5], ["Cu", "4j", 0, 0.4389, 0.5], ["O", "4i", 0, 0.4472, 0], ["O", "4j", 0, 0.0525, 0.5], ["O", "4j", 0, 0.2182, 0.5], ["O", "4j", 0, 0.3543, 0.5]], "relaxed_in": "r²SCAN", "starting_structure": "a measured one from the Crystallography Open Database"}, "values": {"mean_charges_e": {"Ba": 1.57, "Y": 2.24, "Cu": 1.11, "O": -1.22}, "charges_of_unlike_sites_e": {"O1": -1.28, "O2": -1.28, "O3": -1.09, "O4": -1.25}, "mean_basin_volumes_Å3": {"Ba": 22.1, "Y": 11.9, "Cu": 11.2, "O": 12.6}}, "ground_state": {"method": "r²SCAN", "program": "our DFT code", "energy_above_hull_meV_per_atom": 0, "magnetic_order": "antiferromagnetic"}, "notes_on_the_results": {"notes": ["The remaining notes are on the crystal's structure and ground state.", "Learned potentials relaxed some other structures of this formula and put them higher, and DFT didn't calculate them, so one may still be lower."]}, "run_times": {"this_property": ["Our DFT code, r²SCAN single point with Bader charges (30 atoms, 242 k-points, spin-polarised): 73 s on 16 vCPUs (AMD EPYC)."]}}